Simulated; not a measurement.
{"material": "amorphous Ga₂O₃", "defect": "Fe in place of Ga", "method": "These results are calculated by density functional theory, in the hybrid HSE06 unless a key names another functional. The film is modelled by 6 periodic cells, with no surface, which were chosen from 8 for a low energy and a wide gap. First the learned potential PET-MAD-S 1.6 quenched them from the melt at about 50 K/ps, with springs to keep hot anions from pairing. r²SCAN then aged each by keeping whichever of over 100 local disturbances lowered it, and r²SCAN+rVV10 relaxed it to zero stress. Plain r²SCAN then relaxed its atoms once more. Each site is a random Ga atom of a cell. The film only relaxes about the defect, and isn't melted or annealed with it, so an impurity that was there during growth may be bonded otherwise. Our plane-wave PAW DFT code relaxed each charge at fixed volume and spin, first in r²SCAN (500 eV) from distorted starts and from the neighbouring charges' structures, and then in HSE06 (450 eV) from the best of those, at the k-point (¼, ¼, ¼), with Γ too for the band edges. Spin–orbit coupling and zero-point motion are left out. Charged cells have Kumagai and Oba's correction, and vertical levels that of Gake et al., both in our own code, with the film's dielectric constants from perturbation theory in r²SCAN, at Γ in one to three of its cells.", "known_error": "In our tests, mostly on vacancies, H and main-group guests in oxides and nitrides, a site's thermodynamic level in HSE06 moved by 0.05 eV in VASP at the same structures (root mean square), by 0.2 in a cell four times as large, and by 0.2 with 60% more starts, which moved a mean of six sites by 0.1. Most hardly moved, and a few by 1 eV or more. Those starts moved HSE06's vertical levels by 0.4 eV, and formation energies in both HSE06 and r²SCAN by 0.2, apart from two sites in Si₃N₄. Where we compared them, HSE06's gaps of such cells lay from about 1.5 eV under measured ones (SiO₂ and AlN) to about 1 over (Nb₂O₅), so whether a level near an edge is in a real film's gap isn't settled.", "check_against_measurements": "In HSE06, eleven vertical levels in amorphous oxides were 0.9 eV from measured absorption, photoemission and detrapping energies (root mean square), which misses our bar of 0.6, though an absorption also has the attraction that these leave out. The error in a change was 1.2 eV, against 2.1 for predicting none. HSE06's thermodynamic levels in two silicate glasses failed against redox potentials in melts: under 80% of pairs were in order, and changes were worse than predicting none. A melt compensates each charge and these cells don't, and the errors follow the defect's charge, by about 1 eV for each unit.", "definitions": "A level is the Fermi level at which two relaxed charges are equal in energy, whatever barrier lies between them. A vertical level keeps the atoms of its first charge, and has no attraction between electron and hole. Each method's edges are its own highest filled and lowest empty levels of the same cell with nothing added. They can be tail states, and they and the film's own traps can lie on the miscoordinated atoms that a fast quench leaves. U is the level at which a charge gains an electron less that at which it loses one. It is given only at sites where every carrier is on or beside the defect, and the spin on the Fe changes in both steps with no bond between anions made or broken, so its mean needn't be the difference of the mean levels. A carrier counts as spread if under about half of it lies in a sphere of 15 atoms' volume. So small a cell can't hold a shallow, hydrogen-like state. A state with no unpaired electron is spin-restricted. Each method has its own state of each charge, which is the lowest that it found, except that one with a spread carrier has to be 0.7 eV lower to count, and one with a carrier trapped elsewhere 0.5 eV. Charges that weren't tried can be lower, as the film itself can trap further carriers. A bond is any contact within 0.45 Å of the covalent radii's sum that no third atom bridges at over 80°. Formation energies have the Fermi level at the method's own valence edge, and exchange atoms with bcc Fe and α-Ga. They leave out what the glass itself gained, where undoing the defect shows a gain. If the Fe held all the change, its formal valence would be the charge plus 3. An atom's spin or share is that in its Voronoi cell.", "charges_tried": ["+1", "0", "−1", "−2"], "site": "5 of 6", "place_angstrom": [7.03, 3.82, 4.78], "bonds_of_the_Ga_that_was_there_in_r2scan": "O at 1.82, O at 1.85, O at 1.87, O at 1.90 Å", "the_host_cells_atoms_by_number_of_bonds_in_r2scan": {"Ga": {"4": 17, "5": 22, "6": 3}, "O": {"2": 1, "3": 54, "4": 8}}, "structure_before_relaxing_made_from_the_r2scan_host": {"lattice_angstrom": [[10.882, 0.037, -0.084], [0.038, 10.499, -0.013], [-0.081, -0.012, 10.532]], "positions_angstrom": {"Ga1": [6.39, 2.27, 8.42], "Ga2": [2.25, 4.35, 4.91], "Ga3": [0.13, 8.71, 8.74], "Ga4": [3.5, 2.39, 10.21], "Ga5": [4.71, 9.32, 2.86], "Ga6": [4.74, 5.57, 3.38], "Ga7": [6.81, 8.85, 5.44], "Ga8": [7.49, 9.39, 2.06], "Ga9": [9.65, 9.71, 4.56], "Ga10": [5.75, 0.45, 0.28], "Ga11": [3.3, 2.16, 6.96], "Ga12": [8.71, 1.4, 6.09], "Ga13": [9.72, 4.22, 1.78], "Ga14": [6.18, 3.78, 1.15], "Ga15": [8.01, 6.52, 3.33], "Ga16": [10.08, 4.19, 5.67], "Ga17": [5.25, 7.58, 8.38], "Ga18": [0.63, 6.13, 3.08], "Ga19": [3.73, 9.44, 6.24], "Ga20": [4.33, 2.37, 3.46], "Ga21": [3.18, 7.29, 1.44], "Ga22": [5.77, 1.2, 5.47], "Ga23": [9.52, 2.74, 8.77], "Ga24": [3.07, 5.84, 9.56], "Ga25": [6.02, 7.25, 0.77], "Ga26": [4.87, 4.76, 6.8], "Ga27": [2.9, 10.19, 8.76], "Ga28": [0.58, 1.2, -0.06], "Ga29": [8.49, 0.08, 9.2], "Ga30": [8.65, 1.69, 1.49], "Ga31": [2.4, 0.4, 1.94], "Ga32": [0.32, 1.85, 3.88], "Ga33": [8.45, 7.88, 9.49], "Ga34": [7.88, 5.08, 9.71], "Ga35": [0.38, 5.89, -0.16], "Ga36": [10.35, 8.97, 1.28], "Ga37": [7.83, 6.4, 6.58], "Ga38": [0.29, 7.05, 6.09], "Ga39": [1.63, 9.01, 3.83], "Ga40": [1.24, 3.59, 8.26], "Ga41": [2.48, 4.13, 1.76], "O42": [3.3, 8.77, 4.62], "O43": [4.2, 0.75, 2.54], "O44": [6.68, 0.57, 9.2], "O45": [1.09, 10.23, 9.18], "O46": [3.31, 4.25, 0.1], "O47": [1.93, 6.86, 0.17], "O48": [5.47, 10.03, 6.07], "O49": [6.59, 7.87, 9.62], "O50": [7.78, 3.4, 8.97], "O51": [6.71, 4.86, 6.34], "O52": [6.95, 1.89, 6.66], "O53": [4.81, 3.92, 2.36], "O54": [4.06, 1.87, 5.28], "O55": [8.02, 7.46, 4.92], "O56": [10.19, 2.4, 2.28], "O57": [9.59, 5.05, 0.06], "O58": [0.23, 2.86, 9.76], "O59": [0.67, 10.34, 1.18], "O60": [6.36, 7.61, 6.83], "O61": [7.96, 3.42, 1.56], "O62": [9.43, 1.32, -0.16], "O63": [10.18, 0.94, 4.99], "O64": [4.86, 3.08, 7.71], "O65": [0.5, 3.53, 4.64], "O66": [2.97, 9.03, 2.12], "O67": [3.84, 8.72, 7.99], "O68": [7.64, 7.46, 1.82], "O69": [0.21, 8.63, 5.06], "O70": [11.5, 7.93, 2.47], "O71": [10.33, 7.66, 10.18], "O72": [4.34, 5.92, 8.11], "O73": [3.88, 0.43, 10.1], "O74": [8.68, 3.15, 5.12], "O75": [9.2, 9.07, 8.25], "O76": [1.01, 7.71, 7.57], "O77": [4.12, 4.98, 5.07], "O78": [0.69, 4.83, 1.65], "O79": [2.37, 3.75, 6.66], "O80": [9.24, 1.18, 7.84], "O81": [6.21, 2.33, 4.04], "O82": [9.22, -0.9, 2.78], "O83": [6.7, 5.23, 3.6], "O84": [2.81, 5.82, 2.65], "O85": [6.5, 5.37, 0.25], "O86": [10.45, 3.56, 7.34], "O87": [1.27, 6.02, 4.84], "O88": [5.7, 9.27, 1.15], "O89": [4.94, 7.18, 2.47], "O90": [2.6, 3.2, 3.38], "O91": [2.5, 2.25, 8.68], "O92": [1.51, 0.41, 3.61], "O93": [8.66, 9.34, 0.27], "O94": [6.35, 9.35, 3.68], "O95": [9.68, 5.94, 6.08], "O96": [2.8, 0.35, 7.02], "O97": [7.14, 0.73, 1.64], "O98": [4.34, 7.11, -0.1], "O99": [8.36, 6.29, 8.43], "O100": [9.62, 5.59, 3.08], "O101": [5.41, 2.44, 10.53], "O102": [2.17, 1.97, 0.94], "O103": [1.34, 5.28, 8.9], "O104": [8.18, 10.11, 5.59], "Fe105": [7.03, 3.82, 4.78]}}, "gap_in_hse06_ev": 3.75, "gap_in_r2scan_ev": 2.52, "levels": [{"charges": "+1/0", "above_valence_edge_in_hse06_ev": 0.55, "below_conduction_edge_in_hse06_ev": 3.21, "above_valence_edge_in_r2scan_ev": 0.37}, {"charges": "0/−1", "above_valence_edge_in_hse06_ev": 3.23, "below_conduction_edge_in_hse06_ev": 0.52, "above_valence_edge_in_r2scan_ev": 2.61}, {"charges": "−1/−2", "above_valence_edge_in_hse06_ev": null, "below_conduction_edge_in_hse06_ev": null, "notes_on_hse06": ["Here there is no value, as a carrier is spread over the cell at charge −2."]}], "vertical_levels": [{"from_charge": "+1", "to_charge": "0", "above_valence_edge_in_hse06_ev": 1.98, "below_conduction_edge_in_hse06_ev": 1.77}, {"from_charge": "0", "to_charge": "−1", "above_valence_edge_in_hse06_ev": 4.26, "below_conduction_edge_in_hse06_ev": -0.51, "notes_on_hse06": ["Here it lies within the conduction band."]}, {"from_charge": "−1", "to_charge": "0", "above_valence_edge_in_hse06_ev": 2.18, "below_conduction_edge_in_hse06_ev": 1.57}], "u_by_charge_in_hse06_ev": {"0": 2.68}, "states_in_hse06": [{"charge": "+1", "unpaired_electrons": 4, "carriers": "on or beside the defect", "lowest_of_the_charges_tried_at_fermi_levels": "below 0.55 eV", "formation_energy_in_r2scan_ev": 0.97, "correction_included_in_hse06_ev": 0.17, "bonds_of_the_added_Fe": "O at 1.78, O at 1.85, O at 1.85, O at 1.86, O at 2.08 Å", "atoms_with_most_spin": [{"atom": "Fe105", "spin": 3.5}, {"atom": "O74", "spin": 0.24, "from_the_added_atom_angstrom": 1.8, "bonds": "Ga at 1.82, Fe at 1.85, Ga at 1.99 Å"}], "other_minima": [{"uncorrected_energy_over_this_in_hse06_ev": 0.06, "unpaired_electrons": 6, "carriers": "some trapped elsewhere in the film"}, {"uncorrected_energy_over_this_in_hse06_ev": 0.1, "unpaired_electrons": 4}, {"uncorrected_energy_over_this_in_hse06_ev": 0.59, "unpaired_electrons": 2}], "unpaired_electrons_tried_in_either_method": [0, 2, 4, 6], "starts": {"HSE06": 4, "r²SCAN": 12}, "largest_force_ev_per_angstrom": 0.023, "relaxed_positions_of_atoms_that_moved_over_0.15_angstrom": {"Ga1": [6.53, 2.23, 8.12], "Ga11": [3.44, 2.1, 6.88], "Ga22": [5.84, 0.87, 5.04], "O48": [5.55, 10.06, 6.31], "O52": [6.88, 2.01, 6.23], "O54": [4.22, 1.81, 5.16], "O80": [8.98, 1.28, 7.77], "O81": [6.33, 2.37, 3.84], "O83": [6.7, 5.08, 3.78], "O89": [5.0, 7.24, 2.63], "O94": [6.23, 9.74, 3.9], "O101": [5.31, 2.41, 10.73], "Fe105": [6.91, 3.65, 4.94]}}, {"charge": "0", "unpaired_electrons": 5, "carriers": "on or beside the defect", "lowest_of_the_charges_tried_at_fermi_levels": "above 0.55 eV and below 3.23 eV", "formation_energy_in_r2scan_ev": 1.35, "bonds_of_the_added_Fe": "O at 1.84, O at 1.89, O at 1.90, O at 1.94 Å", "atoms_with_most_spin": [{"atom": "Fe105", "spin": 4.23}, {"atom": "O74", "spin": 0.2, "from_the_added_atom_angstrom": 1.8, "bonds": "Ga at 1.83, Fe at 1.84, Ga at 2.00 Å"}, {"atom": "O81", "spin": 0.17, "from_the_added_atom_angstrom": 1.9, "bonds": "Ga at 1.86, Fe at 1.89, Ga at 1.96 Å"}, {"atom": "O83", "spin": 0.16, "from_the_added_atom_angstrom": 1.9, "bonds": "Ga at 1.85, Fe at 1.90, Ga at 1.99 Å"}], "unpaired_electrons_tried_in_either_method": [1, 3, 5], "starts": {"HSE06": 1, "r²SCAN": 12}, "largest_force_ev_per_angstrom": 0.017, "relaxed_positions_of_atoms_that_moved_over_0.15_angstrom": {"O42": [3.16, 8.67, 4.71]}}, {"charge": "−1", "unpaired_electrons": 4, "carriers": "on or beside the defect", "lowest_of_the_charges_tried_at_fermi_levels": "above 3.23 eV", "formation_energy_in_r2scan_ev": 3.96, "correction_included_in_hse06_ev": 0.15, "bonds_of_the_added_Fe": "O at 1.94, O at 1.98, O at 1.99, O at 2.02 Å", "atoms_with_most_spin": [{"atom": "Fe105", "spin": 3.68}], "unpaired_electrons_tried_in_either_method": [0, 2, 4], "starts": {"HSE06": 1, "r²SCAN": 12}, "largest_force_ev_per_angstrom": 0.025, "relaxed_positions_of_atoms_that_moved_over_0.15_angstrom": {"O42": [3.13, 8.64, 4.73], "O48": [5.38, 10.01, 5.92], "O81": [6.2, 2.18, 3.91]}}, {"charge": "−2", "unpaired_electrons": 5, "carriers": "some spread over the cell", "bonds_of_the_added_Fe": "O at 1.94, O at 1.97, O at 1.99, O at 2.02 Å", "atoms_with_most_spin": [{"atom": "Fe105", "spin": 3.68}], "other_minima": [{"uncorrected_energy_over_this_in_hse06_ev": 0.01, "unpaired_electrons": 3}], "unpaired_electrons_tried_in_either_method": [1, 3, 5], "starts": {"HSE06": 4, "r²SCAN": 13}, "largest_force_ev_per_angstrom": 0.02, "relaxed_positions_of_atoms_that_moved_over_0.15_angstrom": {"O81": [6.21, 2.17, 3.9]}}]}